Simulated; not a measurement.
{"formula": "Mn2F5", "space_group": "C2/c", "property": "relaxed structure and formation energy", "method": {"name": "r²SCAN+U (U = 1.7 eV on Mn)", "program": "dft", "known_error": "On oxides and halides with a U in our tests, it missed measured formation enthalpies by 0.03 eV per atom and volumes by 1% on average. Its competing phases and elements may have used any of our builds. Put on one zero, their energies agreed within 0.13 meV per atom in nine of ten, but about one magnetic run in fifty ended in another state."}, "notes": ["DFT took every step of the relaxation. No distortion of lower symmetry was looked for, except any that an order of spins or orbitals brings, so the crystal may be unstable against one.", "The hull is built from a list of measured and predicted phases of these elements, in the same method. Most of those were relaxed by a learned potential and then loosely by DFT, which in a few left the potential's cell as it was.", "The energies of the metals with a U, and of O₂, F₂ and Cl₂, each have a shift that is fitted to measured formation enthalpies.", "In our tests on fluorides of Cr and Co, the method favoured the metal's higher valence by about 0.2 eV per metal atom, which bears on the energy above the hull.", "A label such as F1 counts that element's sites, in the structure's order.", "The formation energy is relative to Mn's fitted energy and F₂'s fitted energy.", "The relaxed crystal is itself among the listed phases, one from the Materials Project.", "r²SCAN+U can choose the wrong magnetic order, or give one to a crystal that really has none."], "caution": "Some of these results are doubtful; see the notes after them.", "values": {"formation_energy_eV_per_atom": -2.808, "energy_above_hull_meV_per_atom": 47, "band_gap_eV": 0.0, "states_at_fermi_level_per_eV_per_atom": 0.1, "unenhanced_sommerfeld_coefficient_mJ_per_K2_per_mol_of_atoms": 0.23, "density_g_per_cm3": 4.37, "volume_Å3_per_atom": 11.11, "magnetic_order": "antiferromagnetic", "kind_of_order_is_decided_in_this_method": false, "net_moment_μB_per_formula_unit": 0.0, "dimensions_of_bonding": 3, "is_polar": false, "nearest_neighbours_Å": {"Mn–F": 1.94}, "neighbours": {"Mn": "7 F at 1.94 to 2.41 Å", "F1": "4 Mn (2 at 2.18 and 2 at 2.41 Å)", "F2": "2 Mn at 1.94 and 1.95 Å (150° apart)", "F3": "3 Mn (1 at 2.01, 1 at 2.02 and 1 at 2.34 Å, the nearest two 115° apart)"}, "shortest_distances_of_other_pairs_Å": {"Mn–Mn": 3.39}, "lowest_mixture_of_other_formulas": [{"formula": "MnF3", "space_group": "C2/c", "share_of_atoms": 0.571, "formation_energy_eV_per_atom": -2.774, "structure_is_from": "the Materials Project"}, {"formula": "MnF2", "space_group": "P4_2/mnm", "share_of_atoms": 0.429, "formation_energy_eV_per_atom": -2.953, "structure_is_from": "the Materials Project"}], "energy_above_that_mixture_meV_per_atom": 43, "lower_form_from_a_second_start": {"space_group": "C2/c", "cell": {"a": 13.386, "b": 4.875, "c": 5.514, "beta": 105.79}, "sites": [["Mn", "8f", 0.1376, 0.2411, 0.2692], ["F", "4e", 0, 1.0752, 0.25], ["F", "8f", 0.1087, 0.5527, 0.4604], ["F", "8f", 0.2009, 0.063, 0.6129]]}}, "measured": ["Measured on Mn2F5 (phase not stated): density 3.93 g/cm³ (powder, X-ray density from the cell, X-ray diffraction).", "Measured on Mn2F5 (phase not stated): density 3.86 g/cm³ (powder, directly measured, not X-ray)."], "structure": {"cell": {"a": 12.408, "b": 4.779, "c": 5.298, "beta": 98.05}, "sites": [["Mn", "8f", 0.123, 0.2219, 0.1005], ["F", "4e", 0, 0.9697, 0.25], ["F", "8f", 0.0966, 0.4424, 0.3951], ["F", "8f", 0.2056, 0.0646, 0.833]], "relaxed_in": "r²SCAN+U (U = 1.7 eV on Mn)", "before_relaxation": {"source": "a calculated one from the Materials Project", "space_group": "C2/c", "cell": {"a": 12.773, "b": 4.872, "c": 5.382, "beta": 97.68}, "sites": [["Mn", "8f", 0.1228, 0.2208, 0.1007], ["F", "4e", 0, 0.9768, 0.25], ["F", "8f", 0.098, 0.4452, 0.3944], ["F", "8f", 0.2032, 0.0655, 0.8316]]}}, "notes_on_the_results": {"notes": ["The states at the Fermi level are averaged over about 0.1 eV. Its bands overlap so little that this average may be what gives it most of them, so they and the Sommerfeld coefficient are only rough.", "Through its 7 F, Mn shares edges with 4 Mn, and corners with 6 Mn.", "Started from a learned potential's guess instead, DFT relaxes the crystal into another form, with space group C2/c and 12.36 Å³ per atom, which is 14 meV per atom lower. That form is antiferromagnetic, with moments of up to 3.76 μB within atomic spheres.", "Neighbours in that form: Mn has 6 F at 1.92 to 2.29 Å [MnF₆ octahedron, uneven bonds, angles 78 to 102°]. F1 has 2 Mn at 1.99 Å (132° apart). F2 has 2 Mn at 1.92 and 1.95 Å (150° apart). F3 has 3 Mn (1 at 2.01, 1 at 2.05 and 1 at 2.29 Å). The shortest Mn–Mn distance is 3.37 Å.", "The other values and the later notes are of the crystal, and not of that form.", "The crystal lies 47 meV per atom above another structure of this formula, one from our own calculations in space group P-1. That structure has a formation energy of −2.855 eV per atom and 13.4 Å³ per atom, and is listed with 14 atoms in its primitive cell. On its own mesh of k-points, that structure's gap is 1.1 eV in r²SCAN+U (a full calculation may find another magnetic order, and a gap that differs by about 1 eV).", "The magnetic order is undecided, since the lowest states are too close to rank with confidence.", "Occupations of the d shells' natural orbitals, out of 1 for each spin, with U = 1.7 eV on Mn: Mn, majority 1.00 × 2, 0.99, 0.98, 0.70 and minority 0.12, 0.07, 0.05, 0.04 × 2.", "The electrons with a U may settle in several states, and this is the lowest that a search found in this cell.", "Any gap is under 0.05 eV, as the valence and conduction bands touch or nearly do.", "The crystal comes out as a metal with its U, which suits insulators: a U favours moments, and an order of charges or orbitals that would open a gap can be missed."]}, "run_times": {"relaxation_and_ground_state": ["The learned potential PET-OMat, first guess at the structure, which DFT may not use (14 atoms): 10 s on 4 vCPUs (Intel Xeon).", "r²SCAN+U single point, 8 runs (spin-polarised): from 13 s (14 atoms, 60 k-points) to 17 s (28 atoms, 18 k-points, light settings) on 4 vCPUs (AMD EPYC), summing to 2.0 min.", "r²SCAN+U single point, 42 runs (spin-polarised): from 9 s (14 atoms, 200 k-points, light settings) to 61 s (56 atoms, 72 k-points, light settings) on 16 vCPUs, summing to 15 min.", "r²SCAN+U search for the lowest filling of the orbitals, 4 runs (spin-polarised, light settings): from 10 s to 23 s (both of those: 14 atoms, 15 k-points) on 4 vCPUs (AMD EPYC), summing to 54 s.", "r²SCAN+U relaxation, 7 runs (spin-polarised): from 13 s (14 atoms, 60 k-points, 6 steps) to 68 s (14 atoms, 672 k-points, 5 steps) on 16 vCPUs (AMD EPYC), summing to 4.5 min.", "r²SCAN+U single point with band energies, 3 runs (28 atoms, 336 k-points, spin-polarised): from 27 s (bands at 54 k-points) to 77 s (bands at 241 k-points) on 16 vCPUs (AMD EPYC), summing to 2.5 min.", "Together these used 6.0 vCPU-hours."]}}